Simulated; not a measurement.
{"formula": "ZrIrAs", "space_group": "Imm2", "property": "orbital make-up of the electronic states", "method": {"name": "r²SCAN, with Löwdin's projections of the states", "program": "our DFT code", "known_error": "In our tests on 61 crystals, our DFT code and VASP agreed within 0.05 eV on a centre and 1 point on a share nine times in ten, but another choice of orbitals often changes a share by 10 to 60% of itself, and typically moves a centre by 0.1 eV, or by 0.3 for an early metal's d and 0.7 for a metal's p."}, "notes": ["Our DFT code projects the states on free atoms' orbitals, made orthogonal by Löwdin's method, and our own script averages over energy, so counts and shares are approximate.", "A shell's centre is the mean energy of the middle 80% of its filled states, over all its element's atoms, and its marks are the means around their 10% and 90% points. Its count includes its share of the bonds, so a formally empty shell has one too.", "Energies are from the Fermi level, and states are counted down to −12 eV, or −17 for Zr 4d, As 4s and As 4p. A shell may have gaps between its marks, so its centre is a mean and needn't be a level. Weight in a distant band can pull a mark far out, and the centre too.", "Densities of states are of both spins, and are converged to about 5%, except beside narrow peaks and in dips. Those at the Fermi level are averaged over about 0.1 eV, so beside a steep edge they take in its tail.", "The rest of the states lies in shells that aren't named, such as most elements' outer s, or in no orbital, as between the atoms. Most metals' empty p shells aren't projected on, so their neighbours' counts and shares take in part of that weight.", "These states are calculated without spin–orbit coupling, which would split Ir 5d."], "values": {"filled_shells": {"Zr 4d": {"electrons_per_atom": 3.1, "centre_eV": -2.78, "lower_mark_eV": -7.4, "upper_mark_eV": -0.5}, "Ir 5d": {"electrons_per_atom": 7.9, "centre_eV": -3.36, "lower_mark_eV": -5.7, "upper_mark_eV": -1.4}, "As 4s": {"electrons_per_atom": 1.5, "centre_eV": -12.51, "lower_mark_eV": -13.3, "upper_mark_eV": -7.0}, "As 4p": {"electrons_per_atom": 3.6, "centre_eV": -4.84, "lower_mark_eV": -7.0, "upper_mark_eV": -1.4}}, "states_at_the_fermi_level_per_eV_per_atom": 0.33, "mean_states_per_eV_per_atom_in_ranges_from_the_fermi_level": {"−1.5 to 0 eV": 0.57, "−0.3 to 0 eV": 0.32, "0 to 0.3 eV": 0.38, "0 to 1.5 eV": 0.43}, "shares_at_the_fermi_level_percent": {"Zr 4d": 52, "Ir 5d": 24, "As 4p": 12, "As 4s": 2, "the rest": 10}, "states_at_the_fermi_level_per_eV_per_atom_of_its_element": {"Zr 4d": 0.52, "Ir 5d": 0.24, "As 4s": 0.019, "As 4p": 0.12}}, "structure": {"cell": {"a": 4.138, "b": 6.954, "c": 7.245}, "sites": [["Zr", "2a", 0, 0, 0], ["Zr", "2b", 0, 0.5, 0.0736], ["Ir", "4d", 0, 0.2002, 0.3664], ["As", "4d", 0, 0.2577, 0.6969]], "relaxed_in": "r²SCAN", "starting_structure": "a calculated one from the Alexandria database"}, "ground_state": {"method": "r²SCAN", "program": "our DFT code", "energy_above_hull_meV_per_atom": 68, "magnetic_order": "none"}, "notes_on_the_results": {"notes": ["Within 1.5 eV of the Fermi level the density of states, per eV and atom and averaged over about 0.1 eV, is highest (0.94) at −1.35 eV. Within 1.5 eV of the Fermi level it is lowest (0.27) at +0.70 eV.", "The remaining notes are on the crystal's structure and ground state.", "The crystal lies 68 meV per atom above another structure of this formula, one from the Materials Project in space group F-43m."]}, "run_times": {"this_property": ["Our DFT code, r²SCAN single point with density of states (6 atoms, 10×10×10 k-mesh, 18×18×18 k-mesh for the density of states): 29 s on 16 vCPUs (AMD EPYC)."]}}